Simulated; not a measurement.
{"formula": "HfRu5Al4", "space_group": "P4/mmm", "property": "relaxed structure and formation energy", "method": {"name": "r²SCAN", "program": "dft", "known_error": "On alloys and other crystals with few anions or none in our tests, it missed measured formation enthalpies by 0.05 eV per atom and volumes by 1.5% on average. Its competing phases and elements may have used any of our builds. Put on one zero, their energies agreed within 0.13 meV per atom in nine of ten, but about one magnetic run in fifty ended in another state."}, "notes": ["A learned potential took the relaxation's first steps, and DFT finished it. No distortion of lower symmetry was looked for, except any that an order of spins or orbitals brings, so the crystal may be unstable against one.", "The values with spin–orbit coupling rest on a further run, with no atom moved. All the others leave it out.", "The hull is built from a list of measured and predicted phases of these elements, in the same method. Most of those were relaxed by a learned potential and then loosely by DFT, which in a few left the potential's cell as it was.", "In our tests the cohesive energies of 22 transition metals missed by 0.4 eV per atom on average, and a compound carries its elements' errors in proportion.", "The states at the Fermi level are averaged over about 0.1 eV.", "A label such as Ru1 counts that element's sites, in the structure's order.", "The formation energy is relative to hcp Hf, hcp Ru and fcc Al.", "Our list of phases has no other structure of this formula, so none was compared."], "values": {"formation_energy_eV_per_atom": -0.719, "energy_above_hull_meV_per_atom": 31, "cohesive_energy_eV_per_atom": 5.94, "band_gap_eV": 0.0, "states_at_fermi_level_per_eV_per_atom": 0.7, "unenhanced_sommerfeld_coefficient_mJ_per_K2_per_mol_of_atoms": 1.64, "density_g_per_cm3": 9.37, "volume_Å3_per_atom": 14.03, "magnetic_order": "none", "formation_energy_with_spin_orbit_eV_per_atom": -0.721, "band_gap_with_spin_orbit_eV": 0.0, "states_at_fermi_level_with_spin_orbit_per_eV_per_atom": 0.68, "dimensions_of_bonding": 3, "is_polar": false, "nearest_neighbours_Å": {"Ru–Al": 2.6, "Hf–Ru": 2.72}, "neighbours": {"Hf": "8 Ru at 2.72 Å, 4 Hf at 3.06 Å and 2 Al at 3.13 Å", "Ru1": "8 Al at 2.61 Å and 6 Ru (2 at 2.93 and 4 at 3.06 Å)", "Ru2": "4 Al at 2.62 Å, 4 Hf at 2.72 Å and 5 Ru (1 at 2.93 and 4 at 3.06 Å)", "Ru3": "8 Al (4 at 2.60 and 4 at 2.61 Å) and 6 Ru (2 at 2.93 and 4 at 3.06 Å)", "Al1": "8 Ru (4 at 2.60 and 4 at 2.62 Å), 5 Al (1 at 2.91 and 4 at 3.06 Å) and 1 Hf at 3.13 Å", "Al2": "8 Ru at 2.61 Å and 6 Al (1 at 2.91, 1 at 2.93 and 4 at 3.06 Å)"}, "lowest_mixture_of_other_formulas": [{"formula": "HfRu6Al5", "space_group": "Immm", "share_of_atoms": 0.95, "formation_energy_eV_per_atom": -0.744, "structure_is_from": "Alexandria"}, {"formula": "Hf5Ru6Al", "space_group": "Immm", "share_of_atoms": 0.05, "formation_energy_eV_per_atom": -0.861, "structure_is_from": "Alexandria"}], "energy_above_that_mixture_meV_per_atom": 31}, "structure": {"cell": {"a": 3.058, "c": 15.002}, "sites": [["Hf", "1a", 0, 0, 0], ["Ru", "1d", 0.5, 0.5, 0.5], ["Ru", "2h", 0.5, 0.5, 0.1098], ["Ru", "2h", 0.5, 0.5, 0.3049], ["Al", "2g", 0, 0, 0.2084], ["Al", "2g", 0, 0, 0.4025]], "relaxed_in": "r²SCAN", "before_relaxation": {"source": "a calculated one from the Alexandria database", "space_group": "P4/mmm", "cell": {"a": 3.081, "c": 15.095}, "sites": [["Hf", "1a", 0, 0, 0], ["Ru", "1d", 0.5, 0.5, 0.5], ["Ru", "2h", 0.5, 0.5, 0.1089], ["Ru", "2h", 0.5, 0.5, 0.3043], ["Al", "2g", 0, 0, 0.2078], ["Al", "2g", 0, 0, 0.4021]]}}, "notes_on_the_results": {"notes": ["No lower state came from starting with parallel or opposed spins."]}, "run_times": {"relaxation_and_ground_state": ["The learned potential PET-MAD, first guess at the structure, which DFT may not use (10 atoms): 13 s on 4 vCPUs (AMD EPYC).", "r²SCAN single point, 10 runs: from 9 s (10 atoms, 256 k-points, light settings) to 42 s (20 atoms, 128 k-points, spin-polarised, light settings) on 4 vCPUs (AMD EPYC), summing to 3.5 min.", "r²SCAN single point (20 atoms, 128 k-points, spin-polarised, light settings): 14 s on 16 vCPUs (AMD EPYC).", "r²SCAN relaxation (10 atoms, 288 k-points, 5 steps): 18 s on 4 vCPUs (AMD EPYC).", "r²SCAN single point with band energies (10 atoms, 324 k-points, bands at 162 k-points): 12 s on 16 vCPUs (AMD EPYC).", "r²SCAN single point with density of states (10 atoms, 162 k-points, 1,296-point k-mesh for the density of states): 17 s on 4 vCPUs (AMD EPYC).", "r²SCAN+SOC single point with density of states (10 atoms, 162 k-points, 1,296-point k-mesh for the density of states): 25 s on 16 vCPUs (AMD EPYC).", "Together these used 31 vCPU-minutes."]}}